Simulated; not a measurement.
{"formula": "NaLiSn2S4", "space_group": "Fmm2", "property": "Bader charges", "method": {"name": "r²SCAN, with Bader's analysis of the density", "program": "our DFT code", "known_error": "In our tests on over 100 crystals, our DFT code's and VASP's mean charges of an element differed by 0.01 e in the median, and by about 0.3 e at most, in perchlorates, where our DFT code's match a calculation with all the electrons."}, "notes": ["A Bader charge is not an oxidation state: in a salt it's usually smaller, and in an alloy it also counts how the atoms share the space.", "Our own script averages the atoms' charges, and gives any maximum of the density on a bond between two like atoms of a non-metal or metalloid to those atoms.", "Electrons between the atoms, as in an electride, count as an atom's unless the density has a maximum there.", "The values leave out spin–orbit coupling."], "values": {"mean_charges_e": {"Na": 0.86, "Li": 0.89, "Sn": 1.27, "S": -1.07}, "mean_basin_volumes_Å3": {"Na": 9.1, "Li": 3.7, "Sn": 20.8, "S": 31.0}}, "structure": {"cell": {"a": 7.88, "b": 10.04, "c": 9.023}, "sites": [["Na", "4a", 0, 0, 0], ["Li", "4a", 0, 0, 0.454], ["Sn", "8b", 0.25, 0.25, 0.2149], ["S", "8c", 0, 0.2334, 0.5361], ["S", "8d", 0.2401, 0, 0.2841]], "relaxed_in": "r²SCAN", "starting_structure": "a calculated one from the Alexandria database"}, "ground_state": {"method": "r²SCAN", "program": "our DFT code", "energy_above_hull_meV_per_atom": 91, "magnetic_order": "none"}, "run_times": {"this_property": ["Our DFT code, r²SCAN single point with Bader charges (8 atoms, 576 k-points): 26 s on 4 vCPUs (Intel Xeon)."]}}